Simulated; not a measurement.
{"formula": "SrLa3Ir8", "space_group": "R3m", "property": "Mössbauer parameters", "of": {"nucleus": "193Ir"}, "method": {"name": "r²SCAN", "program": "dft", "known_error": "These runs use's own PAW data, which differ from the ground state's."}, "notes": ["Spin–orbit coupling is left out, which can move the gradients at and beside Ir. In our tests it moved some heavy elements' by next to nothing, and Bi's in Bi₂Se₃ by over half."], "values": {"sites": {"Ir1": {"isomer_shift_mm_per_s": 1.1, "quadrupole_splitting_mm_per_s": -3.59, "Vzz_1e21_V_per_m2": -23.3, "asymmetry": 0, "Vzz_axis": "along c"}, "Ir2": {"isomer_shift_mm_per_s": 1.11, "quadrupole_splitting_mm_per_s": -3.75, "Vzz_1e21_V_per_m2": -24.3, "asymmetry": 0, "Vzz_axis": "along c"}, "Ir3": {"isomer_shift_mm_per_s": 1.13, "quadrupole_splitting_mm_per_s": -3.65, "Vzz_1e21_V_per_m2": -23.6, "asymmetry": 0.07, "Vzz_axis": "at 35° to its shortest bond (to Ir)"}, "Ir4": {"isomer_shift_mm_per_s": 1.09, "quadrupole_splitting_mm_per_s": -3.73, "Vzz_1e21_V_per_m2": -24.2, "asymmetry": 0.05, "Vzz_axis": "at 35° to its shortest bond (to Ir)"}}, "mean_isomer_shift_mm_per_s": 1.11}, "structure": {"cell": {"a": 5.445, "c": 26.697}, "sites": [["Sr", "3a", 0, 0, 0], ["La", "3a", 0, 0, 0.1239], ["La", "3a", 0, 0, 0.5009], ["La", "3a", 0, 0, 0.627], ["Ir", "3a", 0, 0, 0.313], ["Ir", "3a", 0, 0, 0.8129], ["Ir", "9b", 0.166, 0.834, 0.3967], ["Ir", "9b", 0.1672, 0.8328, 0.8958]], "relaxed_in": "r²SCAN", "starting_structure": "a calculated one from the Alexandria database"}, "ground_state": {"method": "r²SCAN", "program": "dft", "energy_above_hull_meV_per_atom": 7, "magnetic_order": "none"}, "notes_on_the_results": {"notes": ["The parameters are for atoms at rest. Velocities are for the γ ray of 73 keV. The splitting has the sign of eQVzz, for the ground level's tabulated quadrupole moment Q of +751 mb (Stone, IAEA, INDC(NDS)-0833, 2021). A site's number counts its element's sites in the structure's order.", "By Löwdin's projections in the DFT code, Ir2's d orbitals hold 7.97 electrons, and dxy + dx²−y² − (dxz + dyz)/2 − dz² is +0.28, with z along the axis of Vzz; Ir3's d orbitals hold 7.98 electrons, and dxy + dx²−y² − (dxz + dyz)/2 − dz² is +0.30, with z along the axis of Vzz; Ir4's d orbitals hold 7.98 electrons, and dxy + dx²−y² − (dxz + dyz)/2 − dz² is +0.28, with z along the axis of Vzz. These counts move charge from anions to cations, so they compare only between sites with like neighbours, and to about 0.03 electron. A positive imbalance makes Vzz more positive, but uneven p orbitals, which aren't counted, often outweigh it.", "The isomer shift is against Ir metal, from the density at the nucleus by a straight line that is fitted to the measured shifts of 7 sites. So few sites make the known error itself unsure, and five of them are complex ions, which we calculated in salts of our own choice."]}, "run_times": {"this_property": ["r²SCAN single point with electric field gradients (12 atoms, 864 k-points): 3.8 min on 4 vCPUs (Intel Xeon).", "r²SCAN single point with electric field gradients on a coarser k-mesh as a check (12 atoms, 500 k-points): 85 s on 4 vCPUs (Intel Xeon).", "r²SCAN single point (12 atoms, 500 k-points): 65 s on 4 vCPUs (AMD EPYC).", "Together these used 25 vCPU-minutes."]}}